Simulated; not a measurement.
{"formula": "V2MoB2", "space_group": "P4/mbm", "property": "electric field gradients and quadrupole couplings", "method": {"name": "r²SCAN", "program": "dft", "known_error": "In our tests on 74 crystals, 83 quadrupole couplings of various elements lay typically 10% from the measured ones, and within 25% four times in five, though small ones can be far off."}, "notes": ["The gradients are for atoms at rest. Vzz is the tensor's principal value of largest size. A coupling is the size of eQVzz/h, for the isotope's tabulated quadrupole moment Q (Stone, IAEA, INDC(NDS)-0833, 2021)."], "caution": "Some of these results are doubtful; see the notes after them.", "values": {"sites": {"V": {"Vzz_1e21_V_per_m2": -1.67, "asymmetry": 0.13, "isotope": "51V", "quadrupole_coupling_size_MHz": 2.1, "highest_NQR_line_MHz": 0.45}, "Mo": {"Vzz_1e21_V_per_m2": 1.92, "asymmetry": 0.0, "isotope": "95Mo", "quadrupole_coupling_size_MHz": 1.02, "highest_NQR_line_MHz": 0.306}, "B": {"Vzz_1e21_V_per_m2": 0.32, "asymmetry": 0.78, "Vzz_axis": "along c", "isotope": "11B", "quadrupole_coupling_size_MHz": 0.311, "highest_NQR_line_MHz": 0.171}}}, "structure": {"cell": {"a": 5.834, "c": 3.042}, "sites": [["V", "4g", 0.1764, 0.6764, 0], ["Mo", "2b", 0, 0, 0.5], ["B", "4h", 0.3904, 0.8904, 0.5]], "relaxed_in": "r²SCAN", "starting_structure": "a calculated one from the Alexandria database"}, "ground_state": {"method": "r²SCAN", "program": "dft", "energy_above_hull_meV_per_atom": 58, "magnetic_order": "none"}, "notes_on_the_results": {"notes": ["By Löwdin's projections, B's p orbital along the axis of Vzz holds 0.90 electrons, and the two across it 0.93 each on average. These counts move charge from anions to cations, so they compare only between sites with like neighbours, and to about 0.03 electron. In our tests an imbalance of under 0.2 electron followed the gradient poorly.", "At V and Mo, a coarser mesh of k-points may change the gradient by up to a quarter, or by 0.04 × 10²¹ V/m² where it is small."]}, "run_times": {"this_property": ["r²SCAN single point with electric field gradients (10 atoms, 3,600 k-points): 8 s on 16 vCPUs (AMD EPYC).", "r²SCAN single point with electric field gradients (10 atoms, 1,782 k-points): 19 s on 4 vCPUs (AMD EPYC).", "r²SCAN single point (10 atoms, 792 k-points): 15 s on 4 vCPUs (AMD EPYC).", "Together these used 4.4 vCPU-minutes."]}}